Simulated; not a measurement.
{"formula": "Hg3(AsO4)2", "space_group": "P2_1/c", "property": "spin–orbit splittings at the band edges", "method": {"name": "r²SCAN with spin–orbit coupling", "program": "dft", "known_error": "In our tests on 11 semiconductors with no atom heavier than tellurium, r²SCAN's split-off energies were typically 5% under the measured ones (in Carrier and Wei, arXiv:cond-mat/0403409), while its gaps are usually too narrow, and its spin splittings have had only one test against measurement (Sakano et al., arXiv:1205.3005)."}, "notes": ["The bands, and so the gap, were made self-consistent with spin–orbit coupling, with no atom moved.", "The crystal has an inversion, which with time reversal keeps every level twofold, so no band's spins are split.", "Coordinates of k are in the reciprocal axes of the conventional cell.", "The remaining notes are on the crystal's structure and ground state.", "The gap in r²SCAN is typically 20 to 30% too narrow, by our tests."], "structure": {"cell": {"a": 10.15, "b": 11.781, "c": 6.548, "beta": 100.24}, "sites": [["Hg", "4e", 0.0475, 0.1208, 0.1667], ["Hg", "4e", 0.2989, 0.109, 0.6823], ["Hg", "4e", 0.337, 0.6657, 0.5856], ["As", "4e", 0.0979, 0.6314, 0.9105], ["As", "4e", 0.3957, 0.097, 0.2068], ["O", "4e", 0.0465, 0.2064, 0.5838], ["O", "4e", 0.0861, 0.5561, 0.6851], ["O", "4e", 0.1319, 0.5526, 0.1237], ["O", "4e", 0.2166, 0.728, 0.873], ["O", "4e", 0.2774, 0.0859, 0.9859], ["O", "4e", 0.2969, 0.1475, 0.3735], ["O", "4e", 0.45, 0.5383, 0.7681], ["O", "4e", 0.4798, 0.6857, 0.3105]], "relaxed_in": "r²SCAN", "starting_structure": "a measured one from the Crystallography Open Database"}, "values": {"r²SCAN_gap_without_the_coupling_eV": 1.61, "r²SCAN_gap_with_the_coupling_eV": 1.58, "valence_top_at": "near k = (0.42, 0, −0.5)", "conduction_bottom_at": "Γ", "valence_spin_splitting_meV": 0, "valence_spin_splitting_coefficient_α_eV_Å": 0, "conduction_spin_splitting_meV": 0, "conduction_spin_splitting_coefficient_α_eV_Å": 0}, "ground_state": {"method": "r²SCAN", "program": "dft", "energy_above_hull_meV_per_atom": 0, "magnetic_order": "none"}, "notes_on_the_results": {"notes": ["Without the coupling, neither edge is a threefold level that lies clear of the other bands, so no split-off energy is given."]}, "run_times": {"this_property": ["r²SCAN+SOC single point with band energies (52 atoms, 12 k-points, with a search for the band edges over many further k-points): 47 s on 16 vCPUs (AMD EPYC)."]}}